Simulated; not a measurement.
{"formula": "K2Ti6O13", "space_group": "C2/m", "property": "Bader charges", "method": {"name": "r²SCAN, with Bader's analysis of the density", "program": "our DFT code", "known_error": "In our tests on over 100 crystals, our DFT code's and VASP's mean charges of an element differed by 0.01 e in the median, and by about 0.3 e at most, in perchlorates, where our DFT code's match a calculation with all the electrons."}, "notes": ["Sites are numbered by element in the order of the structure's list, and are given only where an element's atoms differ by 0.05 e or more.", "A Bader charge is not an oxidation state: in a salt it's usually smaller, and in an alloy it also counts how the atoms share the space.", "Our own script averages the atoms' charges, and gives any maximum of the density on a bond between two like atoms of a non-metal or metalloid to those atoms.", "The remaining notes are on the crystal's structure and ground state.", "In a wide-gap oxide of Ti, V, Nb, Ta, Mo or W, the gap in r²SCAN is typically 0 to 15% below the measured edge of absorption, by our tests."], "structure": {"cell": {"a": 15.625, "b": 3.787, "c": 9.138, "beta": 99.81}, "sites": [["K", "4i", 0.4545, 0, 0.2448], ["Ti", "4i", 0.1146, 0, 0.0965], ["Ti", "4i", 0.1709, 0, 0.4376], ["Ti", "4i", 0.2319, 0, 0.7761], ["O", "2a", 0, 0, 0], ["O", "4i", 0.0779, 0, 0.2908], ["O", "4i", 0.1346, 0, 0.6159], ["O", "4i", 0.1669, 0, 0.9157], ["O", "4i", 0.2392, 0, 0.2406], ["O", "4i", 0.2965, 0, 0.5716], ["O", "4i", 0.3581, 0, 0.887]], "relaxed_in": "r²SCAN", "starting_structure": "a measured one from the Crystallography Open Database"}, "values": {"mean_charges_e": {"K": 0.87, "Ti": 2.33, "O": -1.21}, "charges_of_unlike_sites_e": {"O1": -1.18, "O2": -1.17, "O3": -1.17, "O4": -1.14, "O5": -1.28, "O6": -1.28, "O7": -1.22}, "mean_basin_volumes_Å3": {"K": 18.6, "Ti": 7.0, "O": 14.1}}, "ground_state": {"method": "r²SCAN", "program": "our DFT code", "energy_above_hull_meV_per_atom": 0, "magnetic_order": "none"}, "run_times": {"this_property": ["Our DFT code, r²SCAN single point with Bader charges (21 atoms, 150 k-points): 15 s on 16 vCPUs (AMD EPYC)."]}}